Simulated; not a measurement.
{"formula": "Zr6Fe2Cu", "space_group": "Immm", "property": "Bader charges", "method": {"name": "r²SCAN, with Bader's analysis of the density", "program": "our DFT code", "known_error": "In our tests on over 100 crystals, our DFT code's and VASP's mean charges of an element differed by 0.01 e in the median, and by about 0.3 e at most, in perchlorates, where our DFT code's match a calculation with all the electrons."}, "notes": ["Sites are numbered by element in the order of the structure's list, and are given only where an element's atoms differ by 0.05 e or more.", "A Bader charge is not an oxidation state: in a salt it's usually smaller, and in an alloy it also counts how the atoms share the space.", "Our own script averages the atoms' charges, and gives any maximum of the density on a bond between two like atoms of a non-metal or metalloid to those atoms.", "Electrons between the atoms, as in an electride, count as an atom's unless the density has a maximum there.", "The remaining notes are on the crystal's structure and ground state.", "r²SCAN puts the magnetic metals Cr, Fe and Co too low in energy beside many of their compounds, so one that has been made can seem unstable, most of all where that element is among its competing phases."], "caution": "The crystal's structure or ground state is in some doubt; see the notes after the results.", "values": {"mean_charges_e": {"Zr": 0.89, "Fe": -1.89, "Cu": -1.58}, "charges_of_unlike_sites_e": {"Zr1": 0.77, "Zr2": 0.92, "Zr3": 0.99, "Fe1": -1.92, "Fe2": -1.86, "Cu1": -1.75, "Cu2": -1.42}, "mean_basin_volumes_Å3": {"Zr": 18.4, "Fe": 20.1, "Cu": 22.8}}, "structure": {"cell": {"a": 8.683, "b": 8.676, "c": 9.212}, "sites": [["Zr", "8l", 0, 0.3061, 0.2431], ["Zr", "8m", 0.1899, 0, 0.178], ["Zr", "8n", 0.2727, 0.3144, 0], ["Fe", "4g", 0, 0.1673, 0], ["Fe", "4i", 0, 0, 0.3862], ["Cu", "2b", 0, 0.5, 0.5], ["Cu", "2d", 0.5, 0, 0.5]], "relaxed_in": "r²SCAN", "starting_structure": "a calculated one from the Alexandria database"}, "ground_state": {"method": "r²SCAN", "program": "our DFT code", "energy_above_hull_meV_per_atom": 140, "magnetic_order": "antiferromagnetic", "kind_of_order_is_decided_in_this_method": false}, "notes_on_the_results": {"notes": ["The remaining notes are on the crystal's structure and ground state.", "The magnetic order is undecided, since the lowest states are too close to rank with confidence. DFT often gives a metal weak moments that the real one lacks, so this one's may not be real."]}, "run_times": {"this_property": ["Our DFT code, r²SCAN single point with Bader charges, 2 runs (36 atoms, 128 k-points, spin-polarised): 4.5 to 13 min each on 16 vCPUs."]}}